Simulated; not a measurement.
{"formula": "CuInCr4S8", "space_group": "F-43m", "property": "orbital make-up of the electronic states", "method": {"name": "r²SCAN, with Löwdin's projections of the states", "program": "our DFT code", "known_error": "In our tests on 61 crystals, our DFT code and VASP agreed within 0.05 eV on a centre and 1 point on a share nine times in ten, but another choice of orbitals often changes a share by 10 to 60% of itself, and typically moves a centre by 0.1 eV, or by 0.3 for an early metal's d and 0.7 for a metal's p."}, "notes": ["Our DFT code projects the states on free atoms' orbitals, made orthogonal by Löwdin's method, and our own script averages over energy, so counts and shares are approximate.", "A shell's centre is the mean energy of the middle 80% of its filled states, over all its element's atoms, and its marks are the means around their 10% and 90% points. Its count includes its share of the bonds, so a formally empty shell has one too.", "Energies are from the valence-band top, and states are counted down to −12 eV, or −17 for In 5s, In 5p, Cr 3d and S 3p. A shell may have gaps between its marks, so its centre is a mean and needn't be a level. Weight in a distant band can pull a mark far out, and the centre too.", "The shares of the highest filled and the lowest empty state are means over any states that are degenerate with them. Those within 0.3 eV can differ, since a flatter band nearby can outweigh that state.", "The rest of the states lies in shells that aren't named, such as most elements' outer s, or in no orbital, as between the atoms. Most metals' empty p shells aren't projected on, so their neighbours' counts and shares take in part of that weight.", "These states are calculated without spin–orbit coupling, which would split In 5p.", "The remaining notes are on the crystal's structure and ground state.", "r²SCAN can choose the wrong magnetic order, or give one to a crystal that really has none."], "caution": "The crystal's structure or ground state is in some doubt; see the notes after the results.", "structure": {"cell": {"a": 10.073}, "sites": [["Cu", "4a", 0, 0, 0], ["In", "4c", 0.25, 0.25, 0.25], ["Cr", "16e", 0.6304, 0.6304, 0.6304], ["S", "16e", 0.3897, 0.3897, 0.3897], ["S", "16e", 0.8676, 0.8676, 0.8676]], "relaxed_in": "r²SCAN", "starting_structure": "a calculated one from the Materials Cloud three-dimensional crystals database, as copied in the data set Massive Atomic Diversity"}, "values": {"filled_shells": {"Cu 3d": {"electrons_per_atom": 9.7, "centre_eV": -1.48, "lower_mark_eV": -3.4, "upper_mark_eV": -0.4}, "In 5s": {"electrons_per_atom": 0.9, "centre_eV": -7.36, "lower_mark_eV": -13.8, "upper_mark_eV": -3.2}, "In 5p": {"electrons_per_atom": 1.5, "centre_eV": null, "lower_mark_eV": null, "upper_mark_eV": -1.8}, "Cr 3d": {"electrons_per_atom": 4.7, "centre_eV": -2.31, "lower_mark_eV": -5.5, "upper_mark_eV": -0.8}, "S 3p": {"electrons_per_atom": 4.7, "centre_eV": -3.35, "lower_mark_eV": -5.4, "upper_mark_eV": -1.1}}, "shares_within_0.3_eV_of_the_valence_band_top_percent": {"S 3p": 46, "Cu 3d": 31, "Cr 3d": 18, "the rest": 4}, "shares_within_0.3_eV_of_the_conduction_band_bottom_percent": {"Cr 3d": 58, "S 3p": 16, "In 5s": 10, "In 5p": 2, "Cu 3d": 1, "the rest": 13}, "shares_of_the_highest_filled_state_percent": {"S 3p": 54, "Cu 3d": 25, "Cr 3d": 17, "the rest": 4}, "shares_of_the_lowest_empty_state_percent": {"Cr 3d": 55, "In 5s": 20, "S 3p": 8, "In 5p": 3, "the rest": 14}}, "ground_state": {"method": "r²SCAN", "program": "our DFT code", "energy_above_hull_meV_per_atom": 0, "magnetic_order": "antiferromagnetic"}, "notes_on_the_results": {"notes": ["Part of In 5p lies far down, among the s bands, which pull its lower mark down to −13.6 eV, and can pull its centre too, which comes out at −6.80 eV, so neither is given as a value.", "The remaining notes are on the crystal's structure and ground state.", "In its magnetic order, a distortion strains the crystal by up to 0.3% and shifts atoms by up to 0.01 Å, which is averaged out in the structure that is given.", "Without a U, the gap in r²SCAN of a compound with moments on an open d shell can be several times too narrow."]}, "run_times": {"this_property": ["Our DFT code, r²SCAN single point with density of states (28 atoms, 48 k-points, 384-point k-mesh for the density of states, spin-polarised): 2.9 min on 16 vCPUs (AMD EPYC)."]}}